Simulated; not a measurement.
{"formula": "Ge3As2Se6", "space_group": "R-3m", "property": "point defect", "of": {"defect": "As vacancy"}, "method": {"name": "r²SCAN+rVV10 supercell at one k-point, searched from several starting structures in PBEsol, corrected for its size, and set against HSE06's band edges", "program": "VASP 6.6.1, with our DFT code for the band edges and the permittivity, and pydefect 0.10.1 for the correction"}, "notes": ["At a charge of −1 or above, the vacancy's holes can bond the anions around it in many ways. So further starting structures brought those anions together, or moved one towards the empty site. The most promising new structures, if any, were also relaxed in r²SCAN+rVV10, and count where it finds them clearly lower. A still lower one isn't ruled out."], "caution": "Some of these results are doubtful; see the notes after them.", "values": {"host_band_gap_eV": 0.57, "stable_charges": [0, -1, -2, -3], "transition_levels": [{"charges": "0/-1", "above_valence_band_eV": 0.0, "below_conduction_band_eV": 0.57, "kind": "shallow acceptor"}, {"charges": "-1/-2", "above_valence_band_eV": 0.0, "below_conduction_band_eV": 0.57, "kind": "shallow acceptor"}, {"charges": "-2/-3", "above_valence_band_eV": 0.01, "below_conduction_band_eV": 0.56, "kind": "shallow acceptor"}], "formation_energy_with_fermi_level_at_valence_band_top_eV": {"0": -1.06, "-1": -1.06, "-2": -1.05, "-3": -1.04}, "formation_energy_with_fermi_level_in_mid_gap_eV": -1.9, "growth_for_these_energies": {"favours_the_defect": "most", "chemical_potentials_from_elements_at_0_K_eV": {"As": 0.0}, "in_equilibrium_with": ["the phases into which the crystal would decompose, in its place", "elemental As"]}}, "structure": {"cell": {"a": 3.868, "c": 57.085}, "sites": [["Ge", "3a", 0, 0, 0], ["Ge", "6c", 0, 0, 0.2751], ["As", "6c", 0, 0, 0.4504], ["Se", "6c", 0, 0, 0.0863], ["Se", "6c", 0, 0, 0.1919], ["Se", "6c", 0, 0, 0.3621]], "relaxed_in": "r²SCAN+rVV10", "starting_structure": "a calculated one from the Alexandria database"}, "ground_state": {"method": "r²SCAN+rVV10", "program": "our DFT code", "energy_above_hull_meV_per_atom": 112, "magnetic_order": "none"}, "notes_on_the_results": {"notes": ["Its formation energy is below zero at every Fermi level, so either the crystal takes up this defect in bulk, or a competing phase that would limit it isn't listed.", "Charges from +1 to −3 were calculated, in a supercell of 77 atoms whose images lie 10.2 Å apart. There, at one mean-value k-point, away from Γ, VASP relaxed 30 defect structures with PBEsol, and then, with r²SCAN+rVV10, the best at each charge that the defect held. A relaxation stops, often at its first step in the second functional, once it is predicted to gain under 4 meV more in the first or 8 meV in the second, and that gain is counted. One that runs out of steps may have up to 50 meV left. The size correction (after Kumagai and Oba) uses a static permittivity taken as 52 to over 200 by axis. In our DFT code's perturbation theory with r²SCAN a polar vibration is imaginary, at 87i cm⁻¹, perhaps only for want of k-points, and that vibration is taken as real and very soft. That functional gives this crystal a direct gap of only 0.44 eV, so the permittivity is a rough one, from a coarse k-mesh that avoids the points of high symmetry.", "Aligned by the mean electrostatic potential, HSE06's valence-band top lies 0.02 eV below r²SCAN+rVV10's, and its conduction-band bottom 0.16 eV above r²SCAN+rVV10's, whose gap is 0.40 eV with the supercell's settings. Unless it is said below, a deep level stays put while those edges move, so its depth changes by that edge's shift.", "The level (0/−1) is shallow: no deeper state of its hole was found by a search that began in PBEsol, and a hydrogen-like model with a calculated band mass of 0.26 free-electron masses binds it by under 0.01 eV. The level (−1/−2) is shallow: no deeper state of its hole was found by a search that began in PBEsol, and a hydrogen-like model with a calculated band mass of 0.26 free-electron masses binds it by under 0.01 eV. The level (−2/−3) is shallow: no deeper state of its hole was found by a search that began in PBEsol, and a hydrogen-like model with a calculated band mass of 0.26 free-electron masses binds it by under 0.01 eV.", "At a charge of −3, its 6 nearest Se (at first 2.63 to 2.84 Å away) move about 0.05 Å outwards.", "These energies put the crystal 112 meV per atom above its competing phases of other formulas, so it is taken as level with them, which narrows the chemical potentials' range or fixes them.", "With the Fermi level at the valence-band top, the formation energy is 0.86 eV at a charge of +1. By these runs that charge is never stable, and in a larger cell the defect may not keep it.", "No growth is in equilibrium with so unstable a crystal. Its own atoms' chemical potentials are on average 0.11 eV higher than those that are used, and one element's may be many times that, which would shift the formation energies, but not the levels.", "The remaining notes are on the crystal's structure and ground state.", "In r²SCAN+rVV10, a gap as narrow as this crystal's is often half the real one, or less."], "on_the_method": {"known_error": "This sort of defect wasn't checked systematically, but donors' levels deeper than 0.1 eV were 0.4 eV from measured ones on average, and anion vacancies' 0.6 eV; formation energies were 0.5 eV off for Schottky and Frenkel pairs, nearly all in halides, and a like calculation of neutral oxygen vacancies was 0.8 eV off."}}, "run_times": {"this_property": ["Our DFT code, r²SCAN single point, 2 runs (11 atoms): 5 s (49 k-points) and 13 s (196 k-points) on 4 vCPUs (AMD EPYC).", "Our DFT code, r²SCAN single point with band energies, 3 runs (11 atoms, 121 k-points): from 9 s (bands at 42 k-points) to 19 s (bands at 65 k-points) on 4 vCPUs (AMD EPYC), summing to 38 s.", "Our DFT code, r²SCAN single point with band energies (11 atoms, 121 k-points, bands at 69 k-points): 5 s on 16 vCPUs (AMD EPYC).", "Our DFT code, HSE06 single point with band energies (11 atoms, 64 k-points, bands at 6 k-points): 2.3 min on 16 vCPUs (AMD EPYC).", "Our DFT code, r²SCAN single point with band energies (11 atoms, 100 k-points, bands at 4 k-points): 9 s on 4 vCPUs (AMD EPYC).", "Our DFT code, r²SCAN DFPT permittivity and Born charges with their ground state (11 atoms, 49 k-points): 4.0 min on 16 vCPUs (AMD EPYC).", "Our DFT code, r²SCAN DFPT Γ-point phonons with their ground state (11 atoms, 49 k-points): 13 min on 16 vCPUs (AMD EPYC).", "pydefect, finite-size charge corrections, 32 runs: 2 s each on 4 vCPUs (Intel Xeon), summing to 64 s.", "Its runs, timed or not, include those on the perfect crystal, and any on an element, but not those behind its hull of competing phases."]}}